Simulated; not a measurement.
{"formula": "Pb2HgCl6", "space_group": "Pnnm", "property": "relaxed structure and formation energy", "method": {"name": "r²SCAN+rVV10", "program": "dft"}, "notes": ["A learned potential took the relaxation's first steps, and DFT finished it. No distortion of lower symmetry was looked for, except any that an order of spins or orbitals brings, so the crystal may be unstable against one.", "The values with spin–orbit coupling rest on a further run, with no atom moved. All the others leave it out. In our tests on four compounds of Pb, formation energies lay 0.12 eV per atom below measured enthalpies on average without the coupling, and 0.03 below with it.", "The hull is built from a list of measured and predicted phases of these elements, in the same method. Most of those were relaxed by a learned potential and then loosely by DFT, which in a few left the potential's cell as it was.", "Without spin–orbit coupling, which lowers free atoms of Tl, Pb, Bi and Po, the cohesive energy is too high.", "A label such as Cl1 counts that element's sites, in the structure's order.", "The formation energy is relative to fcc Pb, solid Hg and Cl₂ molecules.", "Our list of phases has no other structure of this formula, so none was compared.", "Without spin–orbit coupling, the gap in r²SCAN+rVV10 of a halide of Tl or Pb is typically about 10% too narrow.", "With spin–orbit coupling a gap in r²SCAN+rVV10 is usually too narrow, so it needn't be nearer the real one than the gap without."], "structure": {"cell": {"a": 6.306, "b": 7.112, "c": 12.23}, "sites": [["Pb", "4e", 0, 0, 0.1779], ["Hg", "2c", 0, 0.5, 0], ["Cl", "4g", 0.2292, 0.1951, 0], ["Cl", "8h", 0.2502, 0.1649, 0.3454]], "relaxed_in": "r²SCAN+rVV10", "before_relaxation": {"source": "a calculated one from the Alexandria database", "space_group": "Pnnm", "cell": {"a": 6.683, "b": 7.131, "c": 12.822}, "sites": [["Pb", "4e", 0, 0, 0.1904], ["Hg", "2c", 0, 0.5, 0], ["Cl", "4g", 0.1964, 0.2114, 0], ["Cl", "8h", 0.242, 0.1761, 0.3383]]}}, "values": {"formation_energy_eV_per_atom": -1.183, "energy_above_hull_meV_per_atom": 74, "cohesive_energy_eV_per_atom": 2.83, "band_gap_eV": 2.92, "gap_is_direct": false, "least_direct_gap_eV": 2.97, "density_g_per_cm3": 5.01, "volume_Å3_per_atom": 30.47, "magnetic_order": "none", "formation_energy_with_spin_orbit_eV_per_atom": -1.109, "band_gap_with_spin_orbit_eV": 2.79, "least_direct_gap_with_spin_orbit_eV": 2.84, "dimensions_of_bonding": 3, "is_polar": false, "nearest_neighbours_Å": {"Hg–Cl": 2.61, "Pb–Cl": 2.84}, "neighbours": {"Pb": "6 Cl (2 at 2.84, 2 at 2.87 and 2 at 2.96 Å) [PbCl₆ octahedron, angles 79 to 96°]", "Hg": "6 Cl (2 at 2.61 and 4 at 2.73 Å) [HgCl₆ octahedron]", "Cl1": "1 Hg at 2.61 Å and 2 Pb at 2.96 Å", "Cl2": "1 Hg at 2.73 Å and 2 Pb at 2.84 and 2.87 Å"}, "lowest_mixture_of_other_formulas": [{"formula": "PbCl2", "space_group": "Pnma", "share_of_atoms": 0.667, "formation_energy_eV_per_atom": -1.464, "structure_is_from": "the Materials Project"}, {"formula": "HgCl2", "space_group": "Pnma", "share_of_atoms": 0.333, "formation_energy_eV_per_atom": -0.845, "structure_is_from": "the Materials Project"}], "energy_above_that_mixture_meV_per_atom": 74}, "notes_on_the_results": {"notes": ["Through its 6 Cl, Pb shares edges with 1 Pb and 2 Hg, and corners with 4 Pb (Pb–Cl–Pb 125°) and 2 Hg. Through its 6 Cl, Hg shares edges with 4 Pb, and corners with 4 Pb.", "No moments survive from a start with parallel spins.", "The band gap is indirect, from Γ to a point near k = (0.37, 0.25, 0). The least direct gap lies at a point near k = (0.28, 0, 0). Here k is in the reciprocal axes of the conventional cell."], "on_the_method": {"known_error": "On compounds with a large volume per atom in our tests, it missed measured formation enthalpies by 0.06 eV per atom and volumes by 1.7% on average. Its competing phases and elements may have used any of our builds. Put on one zero, their energies agreed within 0.13 meV per atom in nine of ten, but about one magnetic run in fifty ended in another state."}}, "run_times": {"relaxation_and_ground_state": ["The learned potential PET-MAD, first guess at the structure, which DFT may not use (18 atoms): 16 s on 4 vCPUs (AMD EPYC).", "r²SCAN+rVV10 single point, 2 runs (18 atoms, 18 k-points): 23 s and 33 s (spin-polarised) on 4 vCPUs (Intel Xeon).", "r²SCAN+rVV10 single point (18 atoms, 72 k-points): 23 s on 16 vCPUs (Intel Xeon).", "r²SCAN+rVV10 relaxation (18 atoms, 18 k-points, 12 steps): 31 s on 16 vCPUs (Intel Xeon).", "r²SCAN+rVV10 single point with band energies, 3 runs (18 atoms, 18 k-points): from 9 s (bands at 20 k-points) to 25 s (bands at 58 k-points) on 16 vCPUs (Intel Xeon), summing to 50 s.", "r²SCAN+rVV10 single point with band energies (18 atoms, 18 k-points, bands at 10 k-points): 31 s on 4 vCPUs (Intel Xeon).", "r²SCAN+rVV10+SOC single point with band energies, 2 runs (18 atoms, 18 k-points): 38 s (with a search for the band edges over many further k-points) and 39 s (bands at 16 k-points) on 16 vCPUs (Intel Xeon).", "Together these used 55 vCPU-minutes."]}}